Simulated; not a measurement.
{"formula": "In3AlAs4", "space_group": "P-43m", "property": "a dopant's or impurity's charge states, levels and formation energy", "of": {"defect": "P on As's site"}, "series": ["Guests on As's site in In3AlAs4 (P-43m)", "P on As's site in different crystals"], "results": {"r²SCAN+rVV10": {"method": {"name": "r²SCAN+rVV10 supercell at one k-point, searched from several starting structures in PBEsol, corrected for its size, and set against HSE06's band edges, with the energies of the states that are stable or nearly so from a larger supercell of 96 atoms at four k-points", "program": "VASP 6.6.1 for the supercells and the alignment of the band edges, and our DFT code for the host's permittivities, gap in HSE06 and competing phases, with our own scripts for the search, the relaxations and the size correction", "known_error": "As it's run here, against 16 measured levels of s and p elements on a site (12 in Si or Ge), this method was 0.09 eV off on average, or 7% of the gap (34% at worst), where guessing mid-gap is 31% off. That passed our mark. It gave no value for 2 more. The tests of the method as it's run here weren't blind: the calculation, and our rules for which values count, were refined after results on those cases had been seen, though nothing was fitted to them. Formation energies were checked only for 8 interstitial 3d metals in Si, and were 0.43 eV (16%) from measured ones on average, and mostly too low.", "formation_energies": "They are VASP's, all lowered by 0.01 eV, which is our DFT code's difference from it on single points at a charge of 0, each with its own elements. That is because VASP's PAW files here are lighter."}, "values": {"host_band_gap_in_HSE06_eV": 1.04, "stable_charges": [0], "transition_levels": [], "formation_energy_with_fermi_level_at_valence_band_top_eV": {"0": 0.23}, "formation_energy_with_fermi_level_in_mid_gap_eV": 0.23, "growth_for_these_energies": {"favours_the_defect": "most", "chemical_potentials_from_elements_at_0_K_eV": {"P": -0.24, "As": 0.0}, "in_equilibrium_with": ["the phases into which the crystal would decompose, in its place", "solid AlAs from the Materials Project", "solid AlP from the Materials Project"]}}, "bader_charges": {"method": "Bader's partition of r²SCAN+rVV10's density in our DFT code, on VASP's structures and spins, in units of e. They are usually much smaller than formal charges.", "by_the_cell's_charge": {"0": {"guest": -1.27, "atom_that_it_replaces": -1.15, "nearest_neighbours": [{"element": "In", "count": 3, "mean_charge": 0.87, "in_the_perfect_crystal": 0.84}, {"element": "Al", "count": 1, "mean_charge": 2.1, "in_the_perfect_crystal": 2.08}]}}}, "second_code": {"method": "Our DFT code repeated the stable states in r²SCAN+rVV10 as single points on VASP's structures and spins, with its own PAW files and its own energies of the elements. It then searched each for a lower electronic state, with the spin free and the atoms held. The structures, the band edges, any change in a larger supercell and any hydrogen-like estimate are taken from the first calculation, so those aren't checked.", "formation_energy_from_the_elements_in_mid_gap": {"VASP_eV": -0.01, "dft_eV": -0.01}, "search_by_charge": {"0": "It found no state more than 0.05 eV lower."}}}, "HSE06": {"method": {"name": "HSE06 supercell at one k-point, with the atoms relaxed from where r²SCAN+rVV10 left them after a search in PBEsol, and corrected for its size, with r²SCAN+rVV10's changes of energy in a larger supercell of 96 atoms at four k-points", "program": "Our DFT code, after the semilocal runs in VASP 6.6.1, with our own scripts for the search, the relaxations and the size correction", "known_error": "As it's run here, against 18 measured levels of s and p elements on a site (13 in Si or Ge), this method was 0.08 eV off on average, or 9% of the gap (36% at worst), and mostly too high, where guessing mid-gap is 32% off. That passed our mark. The tests of the method as it's run here weren't blind: the calculation, and our rules for which values count, were refined after results on those cases had been seen, though nothing was fitted to them."}, "values": {"host_band_gap_eV": 1.04, "stable_charges": [0], "transition_levels": []}}, "DD-RSH-CAM": {"method": {"name": "DD-RSH-CAM supercell at one k-point, with the atoms relaxed from where r²SCAN+rVV10 left them after a search in PBEsol, and corrected for its size, with r²SCAN+rVV10's changes of energy in a larger supercell of 96 atoms at four k-points", "program": "Our DFT code, after the semilocal runs in VASP 6.6.1, with our own scripts for the search, the relaxations and the size correction", "known_error": "As it's run here, against 16 measured levels of s and p elements on a site (13 in Si or Ge), this method was 0.10 eV off on average, or 10% of the gap (42% at worst), and mostly too high, where guessing mid-gap is 31% off. That passed our mark. It gave no value for 2 more. The tests of the method as it's run here weren't blind: the calculation, and our rules for which values count, were refined after results on those cases had been seen, though nothing was fitted to them."}, "values": {"host_band_gap_eV": 1.15, "stable_charges": [0], "transition_levels": []}}}, "agreement": "The functionals r²SCAN+rVV10, HSE06 and DD-RSH-CAM agree that this defect stays neutral, with no donor or acceptor level. These results aren't independent: the hybrids start from r²SCAN+rVV10's structures and spins, or from each other's, and try no other charge, and r²SCAN+rVV10 takes HSE06's band edges.", "formation_energy_from_the_elements_in_mid_gap": {"about": "The guest comes from its element at 0 K, and any atom that it replaces returns to its own, so no compound limits their chemical potentials. The Fermi level is in the middle of HSE06's gap, and each method has its own lowest charge there. The elements have r²SCAN's structures and magnetic orders in each method, but for weak moments and moves worth under 0.05 eV, and any change that r²SCAN found in a larger supercell is added in each. Unless it's noted otherwise, the r²SCAN and rev-vdW-DF2 values are VASP's, shifted by our DFT code's difference from it on single points in r²SCAN. The HSE06 value comes from the same code and supercells as its levels, with no dispersion forces. The rev-vdW-DF2 value comes from single points in VASP on r²SCAN's structures and spins, at each charge within 0.5 eV of the lowest in r²SCAN. HSE06's and rev-vdW-DF2's formation energies haven't been checked against measurements.", "r²SCAN+rVV10": {"program": "VASP, shifted towards our DFT code", "charge": 0, "energy_eV": -0.01}, "HSE06": {"program": "our DFT code", "charge": 0, "energy_eV": -0.03, "by_charge_with_fermi_level_at_valence_band_top_eV": {"0": -0.03}}, "rev-vdW-DF2": {"program": "VASP, shifted towards our DFT code", "charge": 0, "energy_eV": -0.09}, "agreement": {"on_the_sign": "too near zero to tell", "spread_eV": 0.08}}, "explaining_quantities": {"about": "These are for the first supercell, and the charges that came out stable, except those whose energy is only an estimate. Each functional relaxes from the last one's structure, and stops once it's predicted to gain under 8 meV more (16 in r²SCAN, after its first step), so distances may be a few hundredths of an Å off its own minimum, or still the last one's. One k-point can split bonds that should be equal, by as much as 6% for a soft centre in a narrow gap, and so a splitting of that size doesn't show a real distortion. A guest's move off its site may be false too. Orbitals are Kohn–Sham ones at the supercell's one k-point, which misses the band edges, and count from that functional's own valence-band top with no correction for the cell's charge, so they aren't transition levels. The nearest atoms needn't all be bonded.", "host_band_edges_on_r²SCAN+rVV10's_structure_with_the_mean_potentials_aligned": {"r²SCAN+rVV10": {"valence_band_top_eV": 0.0, "conduction_band_bottom_eV": 0.74}, "HSE06": {"valence_band_top_eV": -0.17, "conduction_band_bottom_eV": 0.87}}, "host_static_permittivity_in_r²SCAN_principal_values": [13.6, 13.6, 13.6], "r²SCAN+rVV10": {"moments_and_shares": "within VASP's atomic spheres", "nearest_atoms_of_the_replaced_atom_Å": {"Al": [2.48], "In": [2.62, 2.62, 2.62]}, "by_charge": {"0": {"no_atom_moved_in_this_functional": true, "nearest_atoms_Å": {"Al": [2.4], "In": [2.57, 2.57, 2.57]}, "guest_off_its_site_Å": 0.01, "largest_move_of_a_host_atom_Å": 0.07, "the_cell's_moment_μB": 0, "highest_filled_orbital": {"eV": -0.46, "percent_on_the_guest": 1}, "lowest_empty_orbital": {"eV": 2.09, "percent_on_the_guest": 2}}}}, "HSE06": {"moments_and_shares": "Hirshfeld's and Voronoi's, in our DFT code", "nearest_atoms_of_the_replaced_atom_Å": {"Al": [2.48], "In": [2.62, 2.62, 2.62]}, "by_charge": {"0": {"no_atom_moved_in_this_functional": true, "nearest_atoms_Å": {"Al": [2.4], "In": [2.57, 2.57, 2.57]}, "guest_off_its_site_Å": 0.01, "largest_move_of_a_host_atom_Å": 0.07, "the_cell's_moment_μB": 0, "highest_filled_orbital": {"eV": -0.51, "percent_on_the_guest": 1}, "lowest_empty_orbital": {"eV": 2.45, "percent_on_the_guest": 2}}}}, "DD-RSH-CAM": {"moments_and_shares": "Hirshfeld's and Voronoi's, in our DFT code", "nearest_atoms_of_the_replaced_atom_Å": {"Al": [2.48], "In": [2.62, 2.62, 2.62]}, "by_charge": {"0": {"no_atom_moved_in_this_functional": true, "nearest_atoms_Å": {"Al": [2.4], "In": [2.57, 2.57, 2.57]}, "guest_off_its_site_Å": 0.01, "largest_move_of_a_host_atom_Å": 0.07, "the_cell's_moment_μB": 0, "highest_filled_orbital": {"eV": -0.5, "percent_on_the_guest": 1}, "lowest_empty_orbital": {"eV": 2.48, "percent_on_the_guest": 2}}}}}, "structure": {"host": {"relaxed_in": "r²SCAN+rVV10", "relaxed_by": "our DFT code", "cell": {"a": 5.973}, "sites": [["In", "3c", 0, 0.5, 0.5], ["Al", "1a", 0, 0, 0], ["As", "4e", 0.2392, 0.2392, 0.2392]], "starting_structure": "an ordered model of a disordered alloy, made by putting other elements into a structure from the Materials Project or the Crystallography Open Database and relaxing it with the learned potential PET-OMat"}, "defect_in_r²SCAN+rVV10": {"supercell_vectors_Å": [[-5.973, -5.973, 5.973], [-5.973, 5.973, 5.973], [-5.973, 0.0, -11.945]], "the_16_nearest_atoms_from_the_guest_by_charge_Å": {"0": [["Al", -1.39, -1.39, -1.38], ["In", -1.4, 1.52, 1.52], ["In", 1.52, -1.4, 1.52], ["In", 1.52, 1.52, -1.41], ["As", 0.0, -2.84, -2.84], ["As", -2.85, 0.0, -2.84], ["As", -2.84, -2.84, 0.0], ["As", -2.85, 3.1, 0.0], ["As", 3.1, -2.85, 0.0], ["As", 0.0, -2.85, 3.11], ["As", 0.0, 3.1, -2.85], ["As", -2.85, 0.0, 3.11], ["As", 3.11, 0.0, -2.86], ["As", 3.1, 3.1, 0.0], ["As", 0.0, 3.1, 3.1], ["As", 3.1, 0.0, 3.1]]}}}, "notes": {"on all the methods": ["Charges from +2 to −2 were calculated, in a supercell of 48 atoms whose images lie 10.3 Å apart. There, at one mean-value k-point, away from Γ, VASP relaxed 24 defect structures with PBEsol, and then, with r²SCAN+rVV10, the best at each charge that the defect held. A relaxation stops, often at its first step in the second functional, once it is predicted to gain under 4 meV more in the first or 8 meV in the second (16 after its first step), and that gain is counted. One that runs out of steps may have up to 50 meV left. The size correction (after Kumagai and Oba) uses a static permittivity of 13.6. Of the structures in PBEsol, 4 began from random distortions, at a charge of 0. Where PBEsol left other forms near the best there, the lowest few were relaxed in r²SCAN+rVV10 too. Last, one in PBEsol began from the best structure of a nearby charge. That stage found no clearly lower state that is counted.", "At a charge of 0, it has 1 Al at 2.40 Å and 3 In at 2.57 Å, where As had 1 Al at 2.47 Å and 3 In at 2.63 Å.", "An electron that might trap itself beside it wasn't sought.", "Only the nearest neighbours are listed, so longer bonds may be left out.", "Every value leaves out spin–orbit coupling, which in r²SCAN+rVV10 narrows the host's gap by 0.10 eV (14%).", "The host was relaxed with its symmetry kept. On a coarser k-mesh that both codes took, VASP's gap with the supercell's PAW files differs from our DFT code's in HSE06 by −0.013 eV (−1.3%), and in DD-RSH-CAM by −0.074 eV (−6.4%). The conduction-band bottom is set by our DFT code's gap, so depths below it from VASP's cells would change by as much against VASP's own.", "DD-RSH-CAM's share of exact exchange comes from the electronic permittivity in r²SCAN, and wasn't made self-consistent. Fitted to the screening in the random-phase approximation on r²SCAN's bands, its inverse range is 1.17 Å⁻¹.", "The search can still miss a lower structure. In 91 settled defects of a random sample, twelve further random starting structures at each charge that they held lowered the least energy at some Fermi level by over 0.1 eV in 11, in r²SCAN's first supercell. The median of those falls was 0.4 eV (17% of the gap), and the largest 1.9 eV. Counting unstable charges too, 27 of 424 states fell by over 0.1 eV. This record's values include no such further random structures.", "To scale any error here, 0.1 eV is 9.6% of this crystal's gap in HSE06. The tests and other runs of ours that the methods' notes cite mostly used earlier builds of the programs."], "on r²SCAN+rVV10": ["Aligned by the mean electrostatic potential, HSE06's valence-band top lies 0.17 eV below r²SCAN+rVV10's, and its conduction-band bottom 0.13 eV above r²SCAN+rVV10's, whose gap is 0.74 eV with the supercell's settings. Unless it is said below, a deep level stays put while those edges move, so its depth changes by that edge's shift.", "With r²SCAN+rVV10, VASP also relaxed the states that are stable or nearly so in a larger supercell, of 96 atoms whose images lie 14.6 Å apart, and corrected them likewise. That changed their energies by 0.00 eV at 0. In that cell they and the perfect crystal were last relaxed with four k-points in place of one, which by itself changed their energies by up to 0.01 eV. The results include those changes, while the structures are the first cell's. Any other charge takes the change of the nearest one that was repeated. Counting from the valence-band top, the first cell alone gave no level in the gap.", "The defect is neutral at every Fermi level, with no level in the gap.", "These energies put the crystal 8 meV per atom above its competing phases of other formulas, which is within the functional's error, so it is taken as level with them, which narrows the chemical potentials' range or fixes them.", "With the Fermi level at the valence-band top, the formation energy is 2.04 eV at a charge of +2. By these runs that charge is never stable, and in a larger cell the defect may not keep it.", "The chemical potentials rest on energies at 0 K in r²SCAN+rVV10, by our DFT code, of the elements, the host and any competing phases, each relaxed within its symmetry and searched for lower magnetic states in small cells. Those phases were picked from lists of known and predicted crystals by earlier calculations and learned potentials' estimates, so one may have been missed. Unmeasured cells that seem to be only the host with a little of the guest weren't counted.", "The formation energy depends only on the difference between the two chemical potentials, and other pairs may give the same."], "on HSE06": ["Our DFT code then relaxed the perfect cell and two of the defect's structures in HSE06, on the same lattice but without dispersion forces. The perfect cell's atoms hardly moved. The valence-band top and the gap of 1.04 eV are HSE06's by our DFT code for the crystal's own cell, whose atoms were relaxed likewise, but on a k-mesh and with its symmetry kept. That hardly changed the gap.", "At each structure's end our DFT code searched for a lower electronic state, with the net spin free. The atoms were held in that search, so it can miss a state that is lower only once they have moved. For the states that count it found none more than 0.03 eV lower.", "With r²SCAN+rVV10, VASP also relaxed the states that are stable or nearly so in a larger supercell, of 96 atoms whose images lie 14.6 Å apart, and corrected them likewise. That changed their energies by 0.00 eV at 0. In that cell they and the perfect crystal were last relaxed with four k-points in place of one, which by itself changed their energies by up to 0.01 eV. HSE06 wasn't run in that cell, and its energies at those charges are given the same changes. Any other charge takes the change of the nearest one that was repeated.", "The defect is neutral at every Fermi level, with no level found in the gap. No positive state was found to be stable in the gap. No negative state was found to be stable in the gap.", "Counting from the valence-band top, the study from r²SCAN+rVV10's energies, in the same gap, has no level in the gap.", "The defect's own relaxation in HSE06 gained 0.03 eV at +2 and 0.00 eV at 0."], "on DD-RSH-CAM": ["Our DFT code then relaxed the perfect cell and two of the defect's structures in DD-RSH-CAM, on the same lattice but without dispersion forces. The perfect cell's atoms hardly moved. The valence-band top and the gap of 1.15 eV are DD-RSH-CAM's by our DFT code for the crystal's own cell, whose atoms were relaxed likewise, but on a k-mesh and with its symmetry kept. That hardly changed the gap. DD-RSH-CAM's share of exact exchange falls from 100% at short range to 9% at long range, which is the inverse of the crystal's electronic permittivity, and is half way between at 0.4 Å.", "At each structure's end our DFT code searched for a lower electronic state, with the net spin free. The atoms were held in that search, so it can miss a state that is lower only once they have moved. For the states that count it found none more than 0.03 eV lower.", "With r²SCAN+rVV10, VASP also relaxed the states that are stable or nearly so in a larger supercell, of 96 atoms whose images lie 14.6 Å apart, and corrected them likewise. That changed their energies by 0.00 eV at 0. In that cell they and the perfect crystal were last relaxed with four k-points in place of one, which by itself changed their energies by up to 0.01 eV. DD-RSH-CAM wasn't run in that cell, and its energies at those charges are given the same changes. Any other charge takes the change of the nearest one that was repeated.", "The defect is neutral at every Fermi level, with no level found in the gap. No positive state was found to be stable in the gap. No negative state was found to be stable in the gap.", "Counting from the valence-band top, the study from r²SCAN+rVV10's energies, in HSE06's gap of 1.0 eV, has no level in the gap.", "The defect's own relaxation in DD-RSH-CAM gained 0.02 eV at +2 and 0.00 eV at 0."]}, "run_times": ["HSE06 single point, with a search for lower states, in our DFT code (48 atoms): 138 s on 8 vCPUs (AMD EPYC).", "HSE06 relaxation, with a search for lower states, in our DFT code, 3 runs (48 atoms): 60 to 434 s each on 8 vCPUs (AMD EPYC, Intel Xeon).", "HSE06 band edges of the host in our DFT code (8 atoms): 7 s on 16 vCPUs (AMD EPYC).", "HSE06 relaxation of the host's own cell in our DFT code (8 atoms): 22 s on 8 vCPUs (Intel Xeon).", "HSE06 band edges of the host in our DFT code (8 atoms): 18 s on 8 vCPUs (AMD EPYC).", "DD-RSH-CAM single point, with a search for lower states, in our DFT code (48 atoms): 179 s on 8 vCPUs (AMD EPYC).", "DD-RSH-CAM relaxation, with a search for lower states, in our DFT code, 3 runs (48 atoms): 82 to 606 s each on 8 vCPUs (AMD EPYC, Intel Xeon).", "DD-RSH-CAM band edges of the host in our DFT code (8 atoms): 8 s on 16 vCPUs (AMD EPYC).", "DD-RSH-CAM relaxation of the host's own cell in our DFT code (8 atoms): 57 s on 8 vCPUs (Intel Xeon).", "DD-RSH-CAM band edges of the host in our DFT code (8 atoms): 63 s on 8 vCPUs (Intel Xeon).", "HSE06 single point of a reference in our DFT code, 2 runs (2 to 4 atoms): 9 to 28 s each on 8 vCPUs (AMD EPYC).", "r²SCAN+rVV10 single point, with a search for lower states, in our DFT code, 2 runs (48 atoms): 31 to 61 s each on 8 vCPUs (AMD EPYC, Intel Xeon).", "r²SCAN+rVV10 single point of a reference in our DFT code, 2 runs (2 to 4 atoms): 6 to 8 s each on 8 vCPUs (Intel Xeon)."]}